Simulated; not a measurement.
{"formula": "TlTmSnBr6", "space_group": "P312", "property": "effective masses", "method": {"name": "r²SCAN+rVV10 without spin–orbit coupling or phonons, as the bare bands' conductivity masses, averaged over each edge's carriers at 300 K", "program": "Our DFT code and BoltzTraP2 26.3.1", "known_error": "Without spin–orbit coupling, masses in compounds of Tl, Pb, Bi, Po or At can be far off, and in our tests on two lead chalcogenides were about four times the measured ones or more."}, "notes": ["A carrier's mass is the harmonic mean over directions.", "The distance to the next band is the least at one k-point, among the states within 0.1 eV of the edge.", "Spin–orbit coupling on its heavy atoms can change the masses markedly.", "Real 4f levels, which are left out, can lie within the gap, and then take the place of a band edge.", "Coordinates of k are in the reciprocal axes of the conventional cell.", "The remaining notes are on the crystal's structure and ground state.", "Tm is calculated as trivalent, with its 4f electrons held in the core, so their moment and levels are left out. Its PAW file is pslibrary's, regenerated with an added f projector that was set by agreement with VASP.", "Tm's empty 4f level may really lie below the conduction band, and narrow the gap.", "The gap in r²SCAN+rVV10 is usually too narrow, unless a real 4f level lies inside it.", "With spin–orbit coupling a gap in r²SCAN+rVV10 is usually too narrow, so it needn't be nearer the real one than the gap without.", "The ground state's values with spin–orbit coupling are our DFT code's without it, plus the changes that VASP finds in r²SCAN, since our DFT code can't add it with our PAW files that hold 4f electrons in the core."], "caution": "The crystal's structure or ground state is in some doubt; see the notes after the results.", "values": {"electron_mass_mₑ": 1.3, "electron_masses_by_direction_mₑ": {"in the ab plane": 1.4, "along c": 1.1}, "electron_density_of_states_mass_mₑ": 2.2, "effective_density_of_conduction_states_at_300_K_per_cm3": 8.3e+19, "conduction_bottom_at": "near k = (0.65, −0.32, 0.05)", "distance_to_the_next_conduction_band_eV": 0.1, "hole_mass_mₑ": 2.7, "hole_masses_by_direction_mₑ": {"in the ab plane": 2.4, "along c": 3.6}, "hole_density_of_states_mass_mₑ": 2.6, "effective_density_of_valence_states_at_300_K_per_cm3": 1e+20, "valence_top_at": "Γ", "distance_to_the_next_valence_band_eV": 0.82}, "structure": {"cell": {"a": 7.438, "c": 6.764}, "sites": [["Tl", "1a", 0, 0, 0], ["Tm", "1d", "1/3", "2/3", 0.5], ["Sn", "1f", "2/3", "1/3", 0.5], ["Br", "6l", 0.0212, 0.3791, 0.2619]], "relaxed_in": "r²SCAN+rVV10", "starting_structure": "a calculated one from the Alexandria database"}, "ground_state": {"method": "r²SCAN+rVV10", "program": "our DFT code", "energy_above_hull_meV_per_atom": 33, "magnetic_order_without_4f_moments": "none"}, "notes_on_the_results": {"notes": ["The remaining notes are on the crystal's structure and ground state.", "The ground state's band edges weren't searched for again with spin–orbit coupling, so its gap with that may be too wide."]}, "run_times": {"this_property": ["Our DFT code, r²SCAN+rVV10 single point with band energies, 2 runs (9 atoms, 36 k-points): 10 s (bands at 1 k-point) and 20 s (bands at 33 k-points) on 4 vCPUs (Intel Xeon).", "Our DFT code, r²SCAN+rVV10 single point with band energies, 4 runs (9 atoms, 36 k-points): from 18 s (bands at 259 k-points) to 42 s (bands at 320 k-points) on 16 vCPUs (Intel Xeon), summing to 1.8 min.", "BoltzTraP2, band interpolation and Boltzmann transport (9 atoms, 4 bands, 444 irreducible k-points): 7 s on 4 vCPUs (AMD EPYC).", "Together these used 31 vCPU-minutes."]}}